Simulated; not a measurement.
{"layers_of": "Ni", "formula": "Ni", "series": "Only the coverage changes.", "face": "NiSi(010)", "about": "Part of a network of reactions for the thermal atomic layer deposition of NiSi on itself. The slab was cut from the crystal at rev-vdW-DF2's lattice (a = 5.156, b = 3.364, c = 5.600 Å), and is 6.7 Å thick, with its lowest 40% of atoms held and Ni and Si outermost. In rev-vdW-DF2 its surface energy is 16% above that of the lowest face that was tried, (111), at chemical potentials midway between those of the film's equilibria with its two neighbouring solids. In rev-vdW-DF2's tests of this slab with Cl, CO and an adatom, a finer k-mesh than the energies' moved an energy of adsorption by up to 0.01 eV (0.9%), a wider cell (where the site was the same) by 0.05 eV (3.9%), and more held layers by 0.03 eV (2.3%), where the percentages are of those energies' mean size. Large adsorbates in the wide cell also shift the top atoms sideways, by up to 0.5 Å, which those tests don't cover. ", "method": "Plane-wave PAW DFT in our DFT code. rev-vdW-DF2 made the structures and vibrations, from starts that learned potentials proposed, and r²SCAN+rVV10, optB88-vdW and RPBE are single points on those structures. optB88-vdW is close kin to rev-vdW-DF2, so their agreement shows little. RPBE has no dispersion, so it binds large fragments too weakly, to the slab and to each other. A star marks what is adsorbed. Energies are electronic, with no zero-point energy unless they say so. PET-MAD ran with D3 dispersion. The slab is Ni40Si40, with its lowest 32 atoms held, in a cell of 1.16 nm² by 22.5 Å, with a dipole correction. Its k-mesh is 2×2 shifted for structures and 3×3 shifted for energies, which are extrapolated from a Gaussian smearing of 0.2 eV. Each energy had a search for lower electronic states. rev-vdW-DF2's also tested for a magnet, and the other methods have spin only where it found one. But r²SCAN+rVV10, which favours magnets, was tried with spin on this layer in any case. Each layer is the lowest that was found with every copy whole and touching the slab, and with no atom of the slab over about 1.8 Å from its site. It has to repeat with the cell, so an order that doesn't fit is missed. Copies may not come within bonding distance, of about 1.25 single bonds, except by metal, Si or B atoms, or as bare P. Nothing here tests a layer against breaking up, or against a compound of the film.", "known_errors": ["Against 9 binding energies of H, O and small molecules on Ru, Rh and Ir, derived from measurements, the mean absolute error was 0.33 eV (29% of the mean size) in rev-vdW-DF2, 0.49 (43%) in r²SCAN+rVV10, 0.33 (29%) in optB88-vdW and 0.29 (25%) in RPBE. In rev-vdW-DF2, all of them were too strong. RPBE's error is mostly that of NH₃ and two alkanes, which it binds too weakly or not at all. In rev-vdW-DF2, 7 differences between them of over 0.2 eV (0.61 on average) were 25% off, and 100% had the right sign. So rev-vdW-DF2 missed our pass mark (0.2 eV and 25%, with differences under 50% off and 85% right in sign). Trends between faces are barely tested. No measured case had a halogen, a precursor or a large ligand, or was on Mo or a compound.", "Against the 7 densest layers seen in vacuum on Ru and Rh, the mean absolute error was 0.10 of a layer (17% of the mean size) in rev-vdW-DF2, 0.14 (23%) in r²SCAN+rVV10, 0.10 (17%) in optB88-vdW and 0.08 (14%) in RPBE. Ours end where one more molecule binds by under 30 kT, partly at assumed temperatures, and Cl's and Br's were 56% and 31% too dense in rev-vdW-DF2, though slow sticking may limit the measured ones. Against 2 measured falls of binding with coverage on Ru, the mean absolute error was 0.18 eV (41% of the mean size) in rev-vdW-DF2, 0.15 (34%) in r²SCAN+rVV10, 0.18 (40%) in optB88-vdW and 0.07 (16%) in RPBE. So rev-vdW-DF2 met our pass mark (20% in the layers, and 0.2 eV and 50% in the falls). No measured case was of a large ligand, or on Mo or a compound.", "For 42 random fragments and faces, a search twice as long from another seed differed by 0.010 eV a copy on average over 216 counts (4% of their mean change with coverage), and 0.24 at worst, where no atom of the slab had moved by over 0.8 Å. Where one had, it was 0.037 eV a copy on average over 69 counts (11% of their mean change with coverage), and 0.23 at worst.", "In 54 random cases with no spin in the narrower cells, VASP's r²SCAN+rVV10 gave the changes in a copy's mean energy with coverage within 0.011 eV of this program's on average (2.4% of their mean size), and 0.05 eV at worst."], "search": "At each count the learned potential PET-MAD began 64 to 112 relaxations, of ordered and random arrangements and of changes to the lowest. Another learned potential also ranked the lowest, with short anneals. DFT relaxed up to 4 of each count, and a lower one may exist.", "reaction": "Ni(solid) → Ni*", "how_to_read": "A further copy's energy is the mean for those added since the row before. Structures have z from the clean slab's highest atom. Only the last listed copy vibrates, with everything else still, and it needn't be a typical one.", "clean_face_in_rev-vdW-DF2": {"sides_Å": [[11.2, 0.0], [-5.6, 10.31]], "repeats_of_its_smallest_cell": 4, "work_function_eV": 5.01, "highest_atoms_Å": "Si 0.46 4.22 -1.63; Si 6.07 4.22 -1.63; Si 0.46 9.38 -1.63; Si 6.07 9.37 -1.63; Si 2.33 1.64 -1.63; Si 7.93 1.64 -1.63; Si 2.33 6.80 -1.62; Si -3.27 6.80 -1.63; Ni 4.52 2.54 -1.64; Ni -1.08 2.54 -1.64; Ni 4.52 7.70 -1.64; Ni -1.08 7.70 -1.64; Ni 3.88 5.13 -1.64; Ni -1.72 5.12 -1.64; Ni 3.88 10.28 -1.64; Ni -1.72 10.28 -1.65; Si 5.20 0.91 -0.01; Si -0.39 0.91 -0.01; Si 5.21 6.07 -0.01; Si -0.39 6.07 -0.01; Si 3.19 3.49 0.00; Si 8.79 3.49 0.00; Si 3.19 8.65 0.00; Si -2.41 8.65 0.00; Ni 1.06 2.65 -0.09; Ni 6.66 2.65 -0.09; Ni 1.06 7.81 -0.09; Ni 6.66 7.81 -0.09; Ni 1.74 0.07 -0.09; Ni 7.34 0.07 -0.09; Ni 1.74 5.23 -0.09; Ni 7.34 5.23 -0.09"}, "layers": [{"copies": 1, "per_nm²": 0.9, "each_further_copy_eV": {"rev-vdW-DF2": -0.43, "r²SCAN+rVV10": -0.46, "optB88-vdW": -0.39, "RPBE": -0.46, "range": "0.07 eV, 16% of their mean size (0.07 eV without RPBE)", "signs": "agree"}, "in_rev-vdW-DF2": {"copies_by_their_bonds": {"Ni to 4 Ni and 3 Si": 1}, "bonds_to_the_slab_Å": {"Ni–Ni": "2.37 to 2.64", "Ni–Si": "2.17 to 2.34"}, "mean_bader_charge_e": -0.38, "work_function_eV": 5.04, "largest_move_of_a_slab_atom_Å": 0.22, "the_last_copy's_wavenumbers_cm-1": "170 221 246", "structure_Å": "Ni 5.01 9.26 0.43"}}, {"copies": 4, "per_nm²": 3.5, "mean_of_all_copies_eV": {"rev-vdW-DF2": -0.46, "r²SCAN+rVV10": -0.47, "optB88-vdW": -0.44, "RPBE": -0.56}, "in_rev-vdW-DF2": {"copies_by_their_bonds": {"Ni to 4 Ni and 3 Si": 2, "Ni to 4 Ni and 4 Si": 1, "Ni to 3 Ni and 4 Si": 1}, "bonds_to_the_slab_Å": {"Ni–Ni": "2.41 to 2.77", "Ni–Si": "2.16 to 2.83"}, "to_the_nearest_other_copy_Å": "2.59 to 4.85", "contacts_of_bonding_length_between_copies": {"Ni–Ni": 1}, "mean_bader_charge_e": -0.3, "work_function_eV": 5.06, "largest_move_of_a_slab_atom_Å": 1.16, "the_last_copy_is_bonded": "Ni to 3 Ni and 4 Si", "the_last_copy's_wavenumbers_cm-1": "155 185 208", "structure_Å": "Ni -0.76 9.59 0.40; Ni -0.33 3.67 0.40; Ni 5.15 9.63 0.42; Ni 9.20 1.40 0.41"}}, {"copies": 8, "per_nm²": 6.9, "mean_of_all_copies_eV": {"rev-vdW-DF2": -0.34, "r²SCAN+rVV10": -0.32, "optB88-vdW": -0.34, "RPBE": -0.39}, "in_rev-vdW-DF2": {"copies_by_their_bonds": {"Ni to 3 Ni and 4 Si": 2, "Ni to 3 Ni and 3 Si": 2, "Ni to 5 Ni and 3 Si": 1, "Ni to 4 Ni and 4 Si": 1, "Ni to 2 Ni and 4 Si": 1, "Ni to 1 Ni and 2 Si": 1}, "bonds_to_the_slab_Å": {"Ni–Ni": "2.38 to 2.72", "Ni–Si": "2.18 to 2.60"}, "to_the_nearest_other_copy_Å": "2.31 to 2.98", "contacts_of_bonding_length_between_copies": {"Ni–Ni": 6}, "mean_bader_charge_e": -0.25, "work_function_eV": 4.93, "largest_move_of_a_slab_atom_Å": 1.83, "the_last_copy_is_bonded": "Ni to 1 Ni and 2 Si", "the_last_copy's_wavenumbers_cm-1": "138 185 219", "structure_Å": "Ni -1.00 4.51 0.24; Ni 5.80 8.40 0.46; Ni 5.09 4.24 0.41; Ni -1.16 8.83 0.47; Ni 3.44 2.12 0.35; Ni 3.79 6.51 0.44; Ni -2.78 6.87 0.65; Ni -2.10 10.67 1.85"}}, {"copies": 12, "per_nm²": 10.4, "mean_of_all_copies_eV": {"rev-vdW-DF2": -0.14, "r²SCAN+rVV10": -0.09, "optB88-vdW": -0.15, "RPBE": -0.18}, "in_rev-vdW-DF2": {"copies_by_their_bonds": {"Ni to 3 Ni and 3 Si": 5, "Ni to 1 Ni and 2 Si": 3, "Ni to 4 Ni and 4 Si": 2, "Ni to 3 Ni and 4 Si": 1, "Ni to 2 Ni and 2 Si": 1}, "bonds_to_the_slab_Å": {"Ni–Ni": "2.35 to 2.73", "Ni–Si": "2.17 to 2.64"}, "to_the_nearest_other_copy_Å": "2.36 to 2.78", "contacts_of_bonding_length_between_copies": {"Ni–Ni": 14}, "mean_bader_charge_e": -0.24, "work_function_eV": 4.83, "largest_move_of_a_slab_atom_Å": 1.48, "the_last_copy_is_bonded": "Ni to 3 Ni and 3 Si", "the_last_copy's_wavenumbers_cm-1": "143 202 264", "structure_Å": "Ni 4.90 8.91 0.51; Ni -0.69 8.22 1.86; Ni -0.65 4.33 0.44; Ni -2.04 6.43 0.52; Ni -0.59 10.03 0.35; Ni 9.28 2.13 0.21; Ni 1.59 7.63 2.39; Ni 3.43 1.68 0.47; Ni 0.99 10.05 2.13; Ni 4.97 3.99 0.48; Ni 7.65 2.00 1.93; Ni 3.21 7.02 0.56"}}, {"copies": 16, "per_nm²": 13.9, "mean_of_all_copies_eV": {"rev-vdW-DF2": -0.07, "r²SCAN+rVV10": 0.0, "optB88-vdW": -0.08, "RPBE": -0.12}, "in_rev-vdW-DF2": {"copies_by_their_bonds": {"Ni to 1 Ni and 2 Si": 5, "Ni to 3 Ni and 3 Si": 3, "Ni to 2 Si": 2, "Ni to 5 Ni and 3 Si": 1, "Ni to 4 Ni and 4 Si": 1, "Ni to 2 Ni and 2 Si": 1, "Ni to 3 Ni and 5 Si": 1, "Ni to 4 Ni and 3 Si": 1, "Ni to 3 Ni and 4 Si": 1}, "bonds_to_the_slab_Å": {"Ni–Ni": "2.35 to 2.77", "Ni–Si": "2.17 to 2.62"}, "to_the_nearest_other_copy_Å": "2.33 to 2.76", "contacts_of_bonding_length_between_copies": {"Ni–Ni": 24}, "mean_bader_charge_e": -0.21, "work_function_eV": 4.78, "largest_move_of_a_slab_atom_Å": 1.85, "the_last_copy_is_bonded": "Ni to 3 Ni and 4 Si", "the_last_copy's_wavenumbers_cm-1": "137 184 195", "structure_Å": "Ni 3.37 1.79 0.32; Ni 3.38 7.57 0.32; Ni 1.81 1.83 2.10; Ni 3.70 0.19 2.16; Ni -1.92 5.15 1.81; Ni -0.99 9.56 0.16; Ni 9.21 1.36 0.45; Ni 0.74 9.86 1.99; Ni 1.75 7.49 2.06; Ni 0.19 3.56 0.68; Ni -0.72 8.05 2.12; Ni 4.96 9.51 0.48; Ni -1.98 6.94 0.27; Ni -4.49 9.84 2.11; Ni 3.52 5.69 1.79; Ni 4.82 3.83 0.46"}}, {"copies": 20, "per_nm²": 17.3, "mean_of_all_copies_eV": {"rev-vdW-DF2": -0.05, "r²SCAN+rVV10": 0.03, "optB88-vdW": -0.07, "RPBE": -0.11}, "in_rev-vdW-DF2": {"copies_by_their_bonds": {"Ni to 3 Ni and 3 Si": 5, "Ni to 1 Ni and 2 Si": 4, "Ni to 2 Ni and 2 Si": 4, "Ni to 4 Ni and 3 Si": 3, "Ni to 2 Si": 3, "Ni to 2 Ni and 3 Si": 1}, "bonds_to_the_slab_Å": {"Ni–Ni": "2.37 to 2.77", "Ni–Si": "2.20 to 2.55"}, "to_the_nearest_other_copy_Å": "2.37 to 2.55", "contacts_of_bonding_length_between_copies": {"Ni–Ni": 38}, "mean_bader_charge_e": -0.19, "work_function_eV": 4.95, "largest_move_of_a_slab_atom_Å": 1.59, "the_last_copy_is_bonded": "Ni to 2 Si", "the_last_copy's_wavenumbers_cm-1": "139 180 199", "structure_Å": "Ni 3.59 6.57 0.52; Ni 5.07 8.03 1.99; Ni -1.03 7.85 2.17; Ni 4.83 9.76 0.38; Ni -0.61 9.47 0.25; Ni 7.90 1.21 2.02; Ni -2.09 5.39 2.17; Ni 9.42 1.74 0.23; Ni -4.35 9.67 2.09; Ni 2.14 1.67 2.05; Ni 7.54 7.21 2.11; Ni -1.87 6.77 0.20; Ni 4.84 4.23 0.40; Ni -0.99 4.26 0.21; Ni 6.52 4.00 2.15; Ni 3.78 1.52 0.25; Ni 0.65 3.71 1.90; Ni 0.94 9.30 2.12; Ni 3.87 -0.01 2.30; Ni 4.48 2.63 2.28"}}, {"copies": 24, "per_nm²": 20.8, "mean_of_all_copies_eV": {"rev-vdW-DF2": 0.03, "r²SCAN+rVV10": 0.11, "optB88-vdW": 0.04, "RPBE": -0.02}, "in_rev-vdW-DF2": {"copies_by_their_bonds": {"Ni to 3 Ni and 3 Si": 8, "Ni to 2 Si": 8, "Ni to 1 Ni and 2 Si": 8}, "bonds_to_the_slab_Å": {"Ni–Ni": "2.41 to 2.61", "Ni–Si": "2.29 to 2.44"}, "to_the_nearest_other_copy_Å": "2.41 to 2.58", "contacts_of_bonding_length_between_copies": {"Ni–Ni": 56}, "mean_bader_charge_e": -0.15, "work_function_eV": 4.91, "largest_move_of_a_slab_atom_Å": 1.1, "the_last_copy_is_bonded": "Ni to 1 Ni and 2 Si", "the_last_copy's_wavenumbers_cm-1": "111 177 188", "structure_Å": "Ni -2.37 6.88 0.53; Ni 8.83 1.73 0.54; Ni 3.23 6.88 0.54; Ni 3.24 1.72 0.53; Ni -1.28 8.06 2.34; Ni 9.93 2.90 2.34; Ni 4.33 8.06 2.34; Ni 4.32 2.90 2.34; Ni -0.43 4.30 0.54; Ni 5.17 9.45 0.53; Ni 5.18 4.30 0.54; Ni -0.43 9.46 0.54; Ni 4.07 0.32 2.34; Ni -1.52 5.48 2.34; Ni -1.51 0.32 2.34; Ni 4.08 5.48 2.34; Ni 1.48 0.27 2.04; Ni 7.08 5.43 2.04; Ni 7.09 0.28 2.05; Ni 1.48 5.43 2.04; Ni 6.92 2.86 2.04; Ni 1.32 8.01 2.04; Ni 1.33 2.85 2.04; Ni 6.92 8.01 2.04"}}, {"copies": 27, "per_nm²": 23.4, "mean_of_all_copies_eV": {"rev-vdW-DF2": 0.04, "r²SCAN+rVV10": 0.11, "optB88-vdW": 0.05, "RPBE": 0.01}, "in_rev-vdW-DF2": {"copies_by_their_bonds": {"Ni to 1 Ni and 1 Si": 7, "Ni to 4 Ni and 3 Si": 5, "Ni to 2 Si": 5, "Ni to 1 Ni and 2 Si": 3, "Ni to 1 Si": 3, "Ni to 2 Ni and 2 Si": 2, "Ni to 3 Ni and 4 Si": 1, "Ni to 2 Ni and 1 Si": 1}, "bonds_to_the_slab_Å": {"Ni–Ni": "2.37 to 2.77", "Ni–Si": "2.18 to 2.82"}, "to_the_nearest_other_copy_Å": "2.29 to 2.54", "contacts_of_bonding_length_between_copies": {"Ni–Ni": 75}, "mean_bader_charge_e": -0.16, "work_function_eV": 5.2, "largest_move_of_a_slab_atom_Å": 1.58, "the_last_copy_is_bonded": "Ni to 1 Ni and 1 Si", "the_last_copy's_wavenumbers_cm-1": "149 197 218", "structure_Å": "Ni -3.02 6.71 2.34; Ni 2.33 0.69 2.32; Ni 7.25 2.07 2.31; Ni 6.42 8.52 2.30; Ni 9.01 1.56 0.29; Ni -0.58 3.58 0.46; Ni -1.09 9.76 2.69; Ni -0.60 7.43 2.13; Ni 3.83 1.50 0.43; Ni 1.15 4.72 2.05; Ni 4.08 7.80 2.02; Ni 4.68 1.77 2.95; Ni 0.74 2.49 2.61; Ni 1.81 6.95 1.77; Ni -0.20 0.28 2.77; Ni 5.01 9.52 0.48; Ni -0.87 9.36 0.25; Ni 2.98 3.15 2.26; Ni 9.60 2.39 2.54; Ni -2.08 7.08 0.20; Ni 3.17 10.30 2.05; Ni 5.42 3.76 1.85; Ni 1.14 9.16 1.98; Ni 5.89 6.15 2.29; Ni 3.60 5.42 1.84; Ni -1.30 4.97 2.34; Ni 7.56 4.45 2.77"}}], "denser_layers": "The search stopped at our limit of 24 copies a nm². The last rows may lie past any real saturation.", "unevenness": "In rev-vdW-DF2 these counts lie above patches of a thinner and a denser layer: 12 (0.46 eV a cell), 16 (0.45 eV a cell), 24 (0.54 eV a cell). Either the copies gather into islands, or the denser layer rebuilds the face, or the cell or the search missed a lower arrangement.", "lower_structures": ["In rev-vdW-DF2, with 12 in the cell, a start in which one of the slab's atoms left its site ended 1.13 eV a cell lower, so that layer is at best metastable.", "In rev-vdW-DF2, with 24 in the cell, a start in which one of the slab's atoms left its site ended 1.65 eV a cell lower, so that layer is at best metastable.", "In rev-vdW-DF2, with 27 in the cell, a start in which one of the slab's atoms left its site ended 0.85 eV a cell lower, so that layer is at best metastable."], "doubts": ["Some of these results are doubtful; see the notes after them."], "notes_on_the_results": {"doubts": ["The layer of 24 has a moment in r²SCAN+rVV10 that differs from rev-vdW-DF2's by over 2 μB, so that energy may include the slab's own magnetism.", "The layer of 27 has a moment in r²SCAN+rVV10 that differs from rev-vdW-DF2's by over 2 μB, so that energy may include the slab's own magnetism.", "With 4, 8, 12, 16, 20, 24, 27 in the cell, atoms of the slab move by up to 1.9 Å, which the listed structures don't show. So those energies include a lifting of atoms or a rebuilding of the face, which wasn't searched for itself. They can lie several eV a cell above the lowest, so no further copy's energy is listed between such a row and the next."]}, "run_times": ["a search for a fragment's layers with the learned potential PET-MAD (107 atoms): 4,355 s on 16 vCPUs (Intel Xeon).", "anneals by molecular dynamics, and relaxations with a learned potential, and not DFT, 8 runs (81 to 107 atoms): 105 to 155 s each on one shared H100.", "relaxations with a learned potential, and not DFT, 8 runs (81 to 107 atoms): 1 to 4 s each on one shared H100.", "rev-vdW-DF2 relaxation of a slab in our DFT code, 32 runs (80 to 107 atoms): 40 to 451 s each on 16 vCPUs (AMD EPYC, Intel Xeon).", "rev-vdW-DF2 single point on a slab in our DFT code, with a search for lower electronic states, 10 runs (80 to 107 atoms): 25 to 1,407 s each on 16 vCPUs (AMD EPYC, Intel Xeon).", "r²SCAN+rVV10 single point on a slab in our DFT code, with a search for lower electronic states, 15 runs (80 to 107 atoms): 114 to 9,512 s each on 16 vCPUs (AMD EPYC, Intel Xeon).", "optB88-vdW single point on a slab in our DFT code, with a search for lower electronic states, 9 runs (80 to 107 atoms): 43 to 176 s each on 16 vCPUs (AMD EPYC, Intel Xeon).", "RPBE single point on a slab in our DFT code, with a search for lower electronic states, 9 runs (80 to 107 atoms): 28 to 207 s each on 16 vCPUs (AMD EPYC, Intel Xeon).", "rev-vdW-DF2 force constants of an adsorbate by finite differences in our DFT code, 8 runs (81 to 107 atoms): 115 to 301 s each on 16 vCPUs (AMD EPYC, Intel Xeon).", "r²SCAN+rVV10 single point on a slab in our DFT code, with a search for lower electronic states, 2 runs (104 to 107 atoms): 374 to 460 s each on 32 vCPUs (AMD EPYC)."]}